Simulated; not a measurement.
{"formula": "BaAu2Sn", "space_group": "R-3m", "property": "electric field gradients and quadrupole couplings", "method": {"name": "r²SCAN", "program": "dft", "known_error": "These runs use's own PAW data, which differ from the ground state's."}, "notes": ["The gradients are for atoms at rest. Vzz is the tensor's principal value of largest size. A coupling is the size of eQVzz/h, for the isotope's tabulated quadrupole moment Q (Stone, IAEA, INDC(NDS)-0833, 2021).", "Spin–orbit coupling is left out, which can move the gradients at and beside Au and Sn. In our tests it moved some heavy elements' by next to nothing, and Bi's in Bi₂Se₃ by over half."], "caution": "Some of these results are doubtful; see the notes after them.", "structure": {"cell": {"a": 4.765, "c": 17.041}, "sites": [["Ba", "3a", 0, 0, 0], ["Au", "6c", 0, 0, 0.2087], ["Sn", "3b", 0, 0, 0.5]], "relaxed_in": "r²SCAN", "starting_structure": "a calculated one from the Alexandria database"}, "values": {"sites": {"Ba": {"Vzz_1e21_V_per_m2": -6.05, "asymmetry": 0.0, "isotope": "137Ba", "quadrupole_coupling_size_MHz": 34.5, "highest_NQR_line_MHz": 17.3}, "Au": {"Vzz_1e21_V_per_m2": 21.8, "asymmetry": 0.0, "Vzz_axis": "along c", "isotope": "197Au", "quadrupole_coupling_size_MHz": 288, "highest_NQR_line_MHz": 144}, "Sn": {"Vzz_1e21_V_per_m2": -6.69, "asymmetry": 0.0}}}, "ground_state": {"method": "r²SCAN", "program": "dft", "energy_above_hull_meV_per_atom": 94, "magnetic_order": "none"}, "notes_on_the_results": {"notes": ["By Löwdin's projections in the DFT code, Au's d orbitals hold 9.70 electrons, and dxy + dx²−y² − (dxz + dyz)/2 − dz² is −0.04, with z along the axis of Vzz. These counts move charge from anions to cations, so they compare only between sites with like neighbours, and to about 0.03 electron. A positive imbalance makes Vzz more positive, but uneven p orbitals, which aren't counted, often outweigh it.", "The gradient at Au is less sure than the known error says. Those of linear gold(I) were 11 to 38% too small, and those of square-planar gold(III) up to 1.9 mm/s off, most of all where the measured one is near zero.", "At Ba and Sn, a coarser mesh of k-points may change the gradient by up to a quarter, or by 0.04 × 10²¹ V/m² where it is small."]}, "run_times": {"this_property": ["r²SCAN single point with electric field gradients (4 atoms, 10,976 k-points): 2.8 min on 4 vCPUs (Intel Xeon).", "r²SCAN single point with electric field gradients on a coarser k-mesh as a check (4 atoms, 4,500 k-points): 48 s on 4 vCPUs (Intel Xeon).", "r²SCAN single point (4 atoms, 1,960 k-points): 25 s on 4 vCPUs (AMD EPYC).", "Together these used 16 vCPU-minutes."]}}